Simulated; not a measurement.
{"formula": "EuPt2", "space_group": "Fd-3m", "property": "orbital make-up of the electronic states", "method": {"name": "r²SCAN, with Löwdin's projections of the states", "program": "our DFT code", "known_error": "In our tests on 61 crystals, our DFT code and VASP agreed within 0.05 eV on a centre and 1 point on a share nine times in ten, but another choice of orbitals often changes a share by 10 to 60% of itself, and typically moves a centre by 0.1 eV, or by 0.3 for an early metal's d and 0.7 for a metal's p."}, "notes": ["Our DFT code projects the states on free atoms' orbitals, made orthogonal by Löwdin's method, and our own script averages over energy, so counts and shares are approximate.", "A shell's centre is the mean energy of the middle 80% of its filled states, over all its element's atoms, and its marks are the means around their 10% and 90% points. Its count includes its share of the bonds, so a formally empty shell has one too.", "Energies are from the Fermi level, and states are counted down to −12 eV, or −17 for Eu 5d. A shell may have gaps between its marks, so its centre is a mean and needn't be a level. Weight in a distant band can pull a mark far out, and the centre too.", "Densities of states are of both spins, and are converged to about 5%, except beside narrow peaks and in dips. Those at the Fermi level are averaged over about 0.1 eV, so beside a steep edge they take in its tail.", "The rest of the states lies in shells that aren't named, such as most elements' outer s, or in no orbital, as between the atoms. Most metals' empty p shells aren't projected on, so their neighbours' counts and shares take in part of that weight.", "The d shell of Eu is wide enough to take in part of the neighbours' states, so its weight in the filled states and at the Fermi level can be too high.", "These states are calculated without spin–orbit coupling, which would split Eu 4f and Pt 5d.", "The remaining notes are on the crystal's structure and ground state.", "r²SCAN puts Eu's filled 4f levels too high, which narrows the gap of a compound of divalent Eu or closes it, and its volume can be 5% too small.", "r²SCAN can choose the wrong magnetic order in a metal."], "caution": "The crystal's structure or ground state is in some doubt; see the notes after the results.", "values": {"filled_shells": {"Eu 5d": {"electrons_per_atom": 1.7, "centre_eV": -3.44, "lower_mark_eV": -5.9, "upper_mark_eV": -0.7}, "Eu 4f": {"electrons_per_atom": 6.8, "centre_eV": -0.33, "lower_mark_eV": -0.6, "upper_mark_eV": -0.2}, "Pt 5d": {"electrons_per_atom": 8.9, "centre_eV": -3.39, "lower_mark_eV": -5.4, "upper_mark_eV": -1.4}}, "states_at_the_fermi_level_per_eV_per_atom": 1.0, "mean_states_per_eV_per_atom_in_ranges_from_the_fermi_level": {"−1.5 to 0 eV": 1.98, "−0.3 to 0 eV": 3.7, "0 to 0.3 eV": 0.79, "0 to 1.5 eV": 0.46}, "shares_at_the_fermi_level_percent": {"Pt 5d": 40, "Eu 4f": 32, "Eu 5d": 12, "the rest": 16}, "states_at_the_fermi_level_per_eV_per_atom_of_its_element": {"Eu 5d": 0.36, "Eu 4f": 0.97, "Pt 5d": 0.6}}, "structure": {"origin_choice": 2, "cell": {"a": 7.744}, "sites": [["Eu", "8a", 0.125, 0.125, 0.125], ["Pt", "16d", 0.5, 0.5, 0.5]], "relaxed_in": "r²SCAN", "starting_structure": "a measured one from the Crystallography Open Database"}, "ground_state": {"method": "r²SCAN", "program": "our DFT code", "energy_above_hull_meV_per_atom": 0, "magnetic_order": "ferromagnetic"}, "notes_on_the_results": {"notes": ["Within 1.5 eV of the Fermi level the density of states, per eV and atom and averaged over about 0.1 eV, is highest (7.40) at −0.30 eV. It stays above half of that from −0.47 to −0.18 eV. Within 1.5 eV of the Fermi level it is lowest (0.27) at +0.55 eV.", "The remaining notes are on the crystal's structure and ground state.", "Spin–orbit coupling takes the ground state's density of states at the Fermi level from 1.00 to 1.24 per eV per atom. So large a change may come from a sharp peak, and is then unreliable."]}, "run_times": {"this_property": ["Our DFT code, r²SCAN single point with density of states (6 atoms, 8×8×8 k-mesh, 15×15×15 k-mesh for the density of states, spin-polarised): 3.1 min on 4 vCPUs (Intel Xeon)."]}}